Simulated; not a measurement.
{"formula": "Mn6RuIr", "space_group": "P4/m", "property": "plasma frequency and Fermi velocity", "method": {"name": "r²SCAN", "program": "The DFT code and BoltzTraP2 26.3.1", "known_error": "In our tests on 28 metals, its plasma frequencies missed the measured ones by 13% in the median and were mostly too high, most of all in the magnets Fe and FeSn, at 1.7 and 2.6 times the measured."}, "notes": ["BoltzTraP2 interpolated the bands from 492 irreducible k-points. The sums over the Fermi surface are at 300 K, without spin–orbit coupling. The plasma frequency is Drude's, unscreened. All electrons are taken to have one mean free path λ, which isn't calculated. Correlations that make electrons heavier are left out.", "These are the figures of the magnetic order that is given, and can change much with that order.", "The remaining notes are on the crystal's structure and ground state.", "A non-collinear magnetic order, of which none was calculated, may be lower.", "r²SCAN can give a metal moments that are too large, or that the real one lacks, and can choose the wrong order.", "r²SCAN's large moments on Mn made several metals' volumes over 5% too large in our tests."], "caution": "The crystal's structure or ground state is in some doubt; see the notes after the results.", "structure": {"cell": {"a": 5.333, "c": 3.888}, "sites": [["Mn", "2e", 0, 0.5, 0], ["Mn", "4k", 0.2318, 0.2676, 0.5], ["Ru", "1a", 0, 0, 0], ["Ir", "1c", 0.5, 0.5, 0]], "relaxed_in": "r²SCAN", "starting_structure": "a calculated one from the Alexandria database"}, "values": {"plasma_frequency_eV": 3.39, "rms_fermi_velocity_1e5_m_per_s": 3.17, "resistivity_times_mean_free_path_1e-16_ohm_m2": 14.7, "lowest_plasma_frequency_eV": 3.32, "highest_plasma_frequency_eV": 3.52, "resistivity_times_mean_free_path_along_best_axis_1e-16_ohm_m2": 13.7, "resistivity_times_mean_free_path_along_worst_axis_1e-16_ohm_m2": 15.2}, "ground_state": {"method": "r²SCAN", "program": "dft", "energy_above_hull_meV_per_atom": 5, "magnetic_order": "antiferromagnetic", "kind_of_order_is_decided_in_this_method": false}, "notes_on_the_results": {"notes": ["The plasma frequency is 3.32 eV in the ab plane and 3.52 along c, with a root mean square of 3.39. On their own k-mesh, these sums have 0.61 states per eV and atom at the Fermi level.", "The resistivity times λ is 15.2 × 10⁻¹⁶ Ω m² in the ab plane and 13.7 along c, with a harmonic mean of 14.7.", "The remaining notes are on the crystal's structure and ground state.", "The crystal's relaxation began in space group P4/mmm with 8 atoms in the primitive cell, and didn't keep that symmetry.", "The magnetic order is undecided, since the lowest states are too close to rank with confidence."]}, "run_times": {"this_property": ["r²SCAN single point with band energies, 3 runs (8 atoms, 784 k-points, spin-polarised): from 23 s (bands at 190 k-points) to 34 s (bands at 320 k-points) on 16 vCPUs (AMD EPYC), summing to 81 s.", "BoltzTraP2, band interpolation and Boltzmann transport, 2 runs (8 atoms, 12 bands): 5 s (190 irreducible k-points) and 6 s (492 irreducible k-points) on 4 vCPUs (AMD EPYC).", "Together these used 22 vCPU-minutes."]}}